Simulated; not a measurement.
{"formula": "VNi7Sb2As2", "space_group": "I4/mmm", "property": "magnetocrystalline anisotropy and orbital moments", "method": {"name": "r²SCAN with spin–orbit coupling, in the projected form, by second variation, summed by tetrahedra", "program": "dft", "known_error": "On 20 ferromagnetic metals in our tests, given their measured structures and orders, it had the measured easy direction for 16 and the anisotropy constant within a factor of two for 10, but another order can reverse its sign. r²SCAN has no unique form for spins that can tilt. On 60 random magnets with small cells, in the DFT code but with smearing, older PAW data and coarser k-meshes, the spin–orbit part in its multicollinear form, which we trust less, differed from the projected form's by a median of 21%, and had the other sign for 6. In the projected form, second variation came within 10% of self-consistent runs for 56 of the 58 of those that had both."}, "notes": ["The anisotropy is for 0 K, and includes the dipolar energy. We haven't tested the orbital moments against measurements.", "An element's sites are numbered as they come in the structure.", "The remaining notes are on the crystal's structure and ground state.", "r²SCAN can give a metal moments that are too large, or that the real one lacks, and can choose the wrong order."], "caution": "The crystal's structure or ground state is in some doubt; see the notes after the results.", "values": {"anisotropy_constant_MJ_per_m3": 0.052, "anisotropy_energy_meV_per_magnetic_atom": 0.058, "easy_axis": "c", "direction_is_clear_of_the_k_point_error": true, "spin_magnetisation_T": 0.05, "orbital_moments_μB": {"spins along c": {"V": 0.001, "Ni1": 0.008}, "spins along a": {"V": 0.003, "Ni1": 0.008}}}, "structure": {"cell": {"a": 3.586, "c": 28.17}, "sites": [["V", "2a", 0, 0, 0], ["Ni", "2b", 0, 0, 0.5], ["Ni", "4e", 0, 0, 0.3044], ["Ni", "8g", 0, 0.5, 0.0611], ["Sb", "4e", 0, 0, 0.2122], ["As", "4e", 0, 0, 0.3861]], "relaxed_in": "r²SCAN", "starting_structure": "a calculated one from the Alexandria database"}, "ground_state": {"method": "r²SCAN", "program": "dft", "energy_above_hull_meV_per_atom": 90, "magnetic_order": "ferromagnetic", "kind_of_order_is_decided_in_this_method": false}, "notes_on_the_results": {"notes": ["Spin–orbit coupling is added to the collinear state by second variation. In r²SCAN the spin moments within atomic spheres are V 0.61, Ni1 −0.07, Ni3 0.04 μB.", "The easy axis is c. Spins at right angles to it, along a, cost 0.058 meV per magnetic atom more, so K = 0.052 MJ/m³, to within about 0.009 from the k-points and how they are summed.", "In meV per magnetic atom, the energy along a less that along c is made of +0.054 from spin–orbit coupling in second variation with smearing, +0.007 from removing the smearing and −0.002 from the dipolar fields between the atoms (without a sample's shape). Half the change in each element's spin–orbit energy is V −0.007, Ni +0.059, Sb +0.007, As −0.004. That splits what two elements cause together equally between them, and would add up to the first part if second order were exact.", "Orbital moments are means over a site's atoms, projected on orthogonalised (Löwdin) atomic orbitals, in second variation, and positive where parallel to the atom's spin.", "The anisotropy field 2|K|/M would be 2.55 T and the hardness 5.00, but no field, magnetic hardness or energy product is given as a value where μ₀M is under 0.2 T.", "The dipolar part is summed over the spin density of the run without spin–orbit coupling. It leaves out each atom's field on itself, taking an atom to be all the points that lie nearest to it.", "In its projected form, r²SCAN sees the spin density only along the direction that is being tested, so a tilt of the spins away from that direction has no exchange field.", "The finest k-mesh has 2,304 points. The directions' energies are summed on it by tetrahedra, which have no smearing but converge more slowly with the k-mesh. The density, the spin and orbital moments and the elements' shares have a Gaussian smearing of 0.1 eV. The PAW data and the cutoff, of 528 eV, are the defaults of the DFT code.", "The remaining notes are on the crystal's structure and ground state.", "The magnetic order is undecided, since the lowest states are too close to rank with confidence."]}, "run_times": {"this_property": ["r²SCAN single point (12 atoms, 288 k-points, spin-polarised): 51 s on 4 vCPUs (Intel Xeon).", "NumPy and SciPy, dipolar sum over the spin density: 8 s on 4 vCPUs (Intel Xeon).", "r²SCAN single point with force-theorem magnetic anisotropy, continued from the converged state (12 atoms, 288 k-points, 2,304-point k-mesh for the non-self-consistent bands, spin-polarised): 6.3 min on 4 vCPUs (Intel Xeon).", "Together these used 29 vCPU-minutes."]}}